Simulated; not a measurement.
{"formula": "TlBr", "space_group": "Fm-3m", "property": "large polarons", "method": {"name": "r²SCAN+rVV10, by Fröhlich's model and Feynman's solution of it, from the band masses, the Born charges and the vibrations at Γ, with the response to a field in r²SCAN", "program": "dft", "known_error": "In our tests on six simple semiconductors and halides, the electrons' coupling lay within 20% of the value that follows from measurements in five (listed by Devreese, arXiv:cond-mat/0004497) and was half of it in CuCl (whose measured phonon we took from memory), and holes, edges of d or f bands and compounds of Pb, Bi or Po weren't tested."}, "notes": ["Spin–orbit coupling is left out. Where an edge is made of the levels of Tl or Br, other than s levels, it can change that carrier's mass severalfold, and the other values change with the mass.", "Masses are in electron masses, at the polar phonons' energy from each band edge, and α is the Fröhlich coupling. The model leaves out short-range forces, which can trap a carrier whatever its α.", "The remaining notes are on the crystal's structure and ground state.", "A real form can lie above another if it is made at high pressure or temperature. DFT can also misrank two forms, as r²SCAN puts rutile above anatase, and hcp Co above bcc.", "Without spin–orbit coupling, the gap in r²SCAN+rVV10 of a halide of Tl or Pb is typically about 10% too narrow.", "With spin–orbit coupling a gap in r²SCAN+rVV10 is usually too narrow, so it needn't be nearer the real one than the gap without."], "structure": {"cell": {"a": 6.602}, "sites": [["Tl", "4a", 0, 0, 0], ["Br", "4b", 0.5, 0.5, 0.5]], "relaxed_in": "r²SCAN+rVV10", "starting_structure": "a calculated one from the Materials Project"}, "values": {"electron_frohlich_coupling": 2.51, "electron_polaron_binding_meV": 37, "electron_polaron_mass_m_e": 0.51, "hole_frohlich_coupling": 2.82, "hole_polaron_binding_meV": 42, "hole_polaron_mass_m_e": 0.69, "mean_longitudinal_polar_phonon_meV": 14}, "ground_state": {"method": "r²SCAN+rVV10", "program": "dft", "energy_above_hull_meV_per_atom": 34, "magnetic_order": "none"}, "notes_on_the_results": {"notes": ["ε∞ is 4.72 and ε₀ is 15.3, and 1/ε∞ − 1/ε₀, as a mean over directions, is 0.147. The longitudinal polar modes that screen most lie at about 14 meV.", "Electrons, at L: the conductivity mass is 0.31, and α uses ⟨√m⟩² = 0.31. Summed over the polar modes, α is 2.51, and with a mean phonon of 14 meV the length √(ħ/2mω) is 29.4 Å. The polaron is bound by 37.2 meV, and its mass is 0.51.", "Holes, at L: the conductivity mass is 0.39, and α uses ⟨√m⟩² = 0.39. Summed over the polar modes, α is 2.82, and with a mean phonon of 14 meV the length √(ħ/2mω) is 26.2 Å. The polaron is bound by 41.9 meV, and its mass is 0.69.", "The remaining notes are on the crystal's structure and ground state.", "The crystal lies 34 meV per atom above another structure of this formula, a measured one (COD 9008825) in space group Pm-3m."]}, "run_times": {"this_property": ["r²SCAN+rVV10 finite-difference Γ-point phonons with their ground state (2 atoms, 6×6×6 k-mesh): 10 s on 4 vCPUs (Intel Xeon).", "r²SCAN DFPT permittivity and Born charges with their ground state (2 atoms, 6×6×6 k-mesh, further k-points of its own for the field's response): 6 s on 4 vCPUs (AMD EPYC).", "r²SCAN+rVV10 single point with band energies (2 atoms, 5×5×5 k-mesh, bands at 35 k-points): 3 s on 4 vCPUs (Intel Xeon).", "Together these used 76 vCPU-seconds."]}}